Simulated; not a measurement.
{"material": "A free film of monoclinic (P2₁/c) Hf0.5Zr0.5O2 with (110) faces, 12 layers of cations thick, at its crystal's own lattice, bare", "series": ["A free film of monoclinic (P2₁/c) Hf0.5Zr0.5O2 with (110) faces, at its crystal's own lattice, bare. What changes is the thickness.", "A free film of a compound in the phase monoclinic (P2₁/c) with (110) faces, 12 layers of cations thick, at its crystal's own lattice, bare. What changes is the compound.", "A free film of Hf0.5Zr0.5O2 with faces that come from the fluorite cube's {110}, 12 layers of cations thick, at its crystal's own lattice, bare. What changes is the phase and its face."], "method": "Plane-wave PAW DFT in VASP 6.6.1, with static nuclei and a 600 eV cutoff, on a neutral periodic film of Zr12Hf12O48 with 14 Å of vacuum and a dipole correction. It was cut from the crystal's r²SCAN+rVV10 structure (indexed on a cell of 5.109, 5.208 and 5.269 Å at 90.0°, 99.2° and 90.0°), with a face of 5.269 × 7.295 Å at 96.4°. Hf and Zr fill alternate planes, which cross the film. Energies are on a 2×1 k-mesh that is shifted off Γ. Levels are on a 2×2 one with Γ, which can miss a band's edge, and so are HSE06's energies, as differences from r²SCAN+rVV10's. One-shot HSE06 is HSE06's energy and levels on r²SCAN+rVV10's orbitals, without self-consistency. There is no vibrational energy, substrate or electrode. The learned potential PET-MAD, with an electrostatic term of ours, relaxed 474 arrangements of a face on 1 cut between the layers of cations, with the inside held, and then 10 whole films. It also relaxed 1 start made from the forms that like films take at another thickness or strain, in a smaller cell or in a like compound, or from its own with Hf and Zr exchanged. With steps from PET-MAD, r²SCAN+rVV10 relaxed 1 structure. No larger cell was searched, and no other phase unless this film or a like one fell into it. Every atom was free, with no symmetry. The other functionals' values are single points on that structure and on its crystal's. By our own marks, a film keeps its phase if at most a twentieth of its middle layers' bonds break, as few are new, and as vectors they lie within 0.42 Å of the crystal's on average. A bond that moves by over 1.2 Å counts as broken.", "known_errors": ["r²SCAN+rVV10's bare surface energies, as means over Wulff shapes, against 17 measured on oxides, nearly all by calorimetry on powders: 28% off on average (our mark is 25%), and 7 are too large in size; the changes between them are 79% off (mark 50%), and 37 of 49 go the right way. This missed our marks. The measurements disagree too: monoclinic ZrO2 has 3.45 J/m² by its heat of solution (Radha et al., 2009), and 1.93 by that of adsorbing water (Drazin and Castro, 2015).", "r²SCAN+rVV10's shifts of the outer atoms, against 18 from diffraction on TiO2, Al2O3, MgO and ZnO: 64% off on average (our mark is 40%), and 12 are too large in size; 16 of 18 have the right sign. This missed our marks.", "The crystals' ionisation energies in HSE06, one-shot or self-consistent, against 9 from photoemission on oxides and GaN: 7% off on average (our mark is 10%), and 3 are too large in size; the changes between them are 71% off (mark 50%), and 24 of 27 go the right way. This missed our marks.", "A search with twice the effort, from another seed, found a lower form, by over 0.02 J/m², in 0 of 40 bare films that keep their phase. The largest gain was 0.00 J/m², or 0% of their mean surface energy.", "The records give the forms so found, but a film with no such start may have missed as much.", "In PBEsol, Quantum ESPRESSO's energies for each area differ from VASP's by 1.1% on average, in 82 of our bare films.", "On average over the 306 of our bare Hf0.5Zr0.5O2 films that had both, one-shot HSE06 differs from self-consistent HSE06 by 0.2% in the energy for each area, +0.05 eV (+0.6%) in the ionisation energy and +0.13 eV (+2.4%) in the gap."], "thickness_at_the_crystal's_density_nm": 2.17, "r²SCAN+rVV10_phase": "Of the 78 bonds that its middle has as cut, it has broken 0, and it has made 0 new. As vectors they lie 0.02 Å from the crystal's. The coordination there is 6.7. So it keeps its phase.", "energies": {"about": "The film's energy over that of its crystal, for the area of its two faces, so it's their mean.", "surface_energy_J_per_m2": {"r²SCAN+rVV10": 1.808, "r²SCAN": 1.578, "PBEsol": 1.453, "LDA": 1.643, "one-shot HSE06": 1.445, "spread_as_percent_of_the_main_value": 20}, "the_compound's_usual_phase": "monoclinic (P2₁/c)", "the_film's_energy_over_that_phase's_crystal_meV_per_cation": {"r²SCAN+rVV10": 359.6, "r²SCAN": 313.9, "PBEsol": 288.8, "LDA": 326.6, "one-shot HSE06": 287.3}, "its_own_crystal's_part_of_that_meV_per_cation": {"r²SCAN+rVV10": 0.4, "r²SCAN": 0.3, "PBEsol": 0.1, "LDA": 0.3, "one-shot HSE06": 0.1}}, "r²SCAN+rVV10_stress": {"about": "The film's stress beyond its crystal's, as the mean of its two faces. It's positive where a face would shrink, and x is along the cell's first axis.", "surface_stress_N_per_m": {"xx": -2.49, "yy": 1.59, "xy": 0.25}}, "levels_eV": {"the_top's_vacuum_over_the_bottom's": {"r²SCAN+rVV10": -0.11, "r²SCAN": -0.11, "PBEsol": -0.1, "LDA": -0.08}, "about_the_edges": "Against the vacuum beside each face. The film's own edges are its last filled and first empty levels, wherever in the film they lie. The crystal's edges are those of the bulk, placed by the mean potential at the middle layers' cations, so they leave out surface states and confinement.", "the_film's_own_edges": {"r²SCAN+rVV10": {"top": {"ionisation_energy": 5.86, "electron_affinity": 1.8}, "bottom": {"ionisation_energy": 5.97, "electron_affinity": 1.91}, "gap": 4.06}, "one-shot HSE06": {"top": {"ionisation_energy": 6.61, "electron_affinity": 1.44}, "bottom": {"ionisation_energy": 6.72, "electron_affinity": 1.55}, "gap": 5.16}}, "the_crystal's_edges": {"r²SCAN+rVV10": {"top": {"ionisation_energy": 6.11, "electron_affinity": 1.78}, "bottom": {"ionisation_energy": 6.22, "electron_affinity": 1.9}, "gap": 4.32}, "one-shot HSE06": {"top": {"ionisation_energy": 6.84, "electron_affinity": 1.34}, "bottom": {"ionisation_energy": 6.95, "electron_affinity": 1.45}, "gap": 5.5}}}, "r²SCAN+rVV10_structure": {"about": "Coordinations are Hoppe's effective ones, with their weighted bond lengths. An anion's charge is Bader's, with its hydrogens'. A face's anions are those down to 1.2 Å under its outer layer of cations.", "space_group_within_0.05_A": "P1", "its_cut_leaves_two_like_faces": true, "the_crystal": {"coordination": 6.7, "bond_A": 2.134, "bader_charge_e": 2.66, "anions": ["4 O on 3 cations at 2.09 Å, -1.31 e", "4 O on 4 cations at 2.20 Å, -1.36 e"]}, "layers_of_cations_from_the_top": {"coordination": [5.3, 6.5, 6.7, 6.7, 6.7, 6.7, 6.7, 6.8, 6.7, 6.7, 6.5, 5.3], "bond_A": [2.072, 2.13, 2.126, 2.132, 2.133, 2.134, 2.133, 2.133, 2.132, 2.126, 2.129, 2.07], "bader_charge_e": [2.58, 2.64, 2.66, 2.66, 2.66, 2.66, 2.66, 2.66, 2.66, 2.66, 2.64, 2.59]}, "spacings_between_them_A": [1.272, 2.257, 1.447, 2.143, 1.495, 2.124, 1.495, 2.145, 1.446, 2.261, 1.263], "their_changes_from_the_crystal's_percent": [-15.9, 6.9, -4.3, 1.6, -1.1, 0.7, -1.2, 1.6, -4.4, 7.2, -16.5], "each_face's_anions_and_any_foreign_ones_inside": {"top": ["1 O on 2 cations at 1.99 Å, -1.24 e", "4 O on 3 cations at 2.11 Å, -1.31 e"], "bottom": ["1 O on 2 cations at 1.98 Å, -1.25 e", "4 O on 3 cations at 2.11 Å, -1.31 e"]}, "cell_A": [[5.269, 0.0, 0.0], [-0.817, 7.249, 0.0], [0.0, 0.0, 34.2]], "fractional_positions": {"O": "0.2089 0.4831 0.7957; 0.7335 0.4990 0.7938; 0.3386 0.8900 0.7918; 0.8612 0.9837 0.7855; 0.5980 0.2239 0.7521; 0.1117 0.2887 0.7362; 0.7372 0.7097 0.7341; 0.2301 0.6976 0.7308; 0.3129 0.0012 0.6920; 0.8161 0.0151 0.6895; 0.4530 0.4106 0.6876; 0.9670 0.4950 0.6692; 0.6675 0.7337 0.6489; 0.1811 0.8238 0.6307; 0.8219 0.2123 0.6270; 0.3235 0.2187 0.6257; 0.3918 0.5193 0.5857; 0.8941 0.5298 0.5838; 0.5416 0.9181 0.5816; 0.0566 0.0132 0.5619; 0.7456 0.2486 0.5437; 0.2597 0.3410 0.5247; 0.9024 0.7278 0.5214; 0.4037 0.7358 0.5198; 0.4727 0.0360 0.4797; 0.9742 0.0455 0.4779; 0.6224 0.4331 0.4757; 0.1369 0.5290 0.4561; 0.8263 0.7644 0.4378; 0.3408 0.8555 0.4188; 0.9829 0.2433 0.4154; 0.4851 0.2526 0.4137; 0.5541 0.5530 0.3737; 0.0555 0.5601 0.3723; 0.7009 0.9504 0.3697; 0.2151 0.0436 0.3511; 0.9174 0.2829 0.3300; 0.4303 0.3640 0.3127; 0.0614 0.7578 0.3100; 0.5645 0.7701 0.3075; 0.6473 0.0742 0.2689; 0.1419 0.0629 0.2656; 0.7696 0.4881 0.2636; 0.2811 0.5529 0.2473; 0.0273 0.7976 0.2149; 0.5488 0.8777 0.2086; 0.1412 0.2740 0.2059; 0.6690 0.2872 0.2043", "Hf": "0.9204 0.2683 0.7843; 0.4557 0.4742 0.7481; 0.0040 0.7722 0.6827; 0.5425 0.9844 0.6401; 0.0872 0.2860 0.5774; 0.6213 0.5007 0.5338; 0.1686 0.8016 0.4717; 0.7013 0.0164 0.4279; 0.2521 0.3180 0.3652; 0.7811 0.5327 0.3230; 0.3454 0.8319 0.2564; 0.8642 0.0488 0.2194", "Zr": "0.0147 0.7254 0.7814; 0.5327 0.9427 0.7432; 0.0956 0.2424 0.6766; 0.6250 0.4579 0.6346; 0.1744 0.7591 0.5720; 0.7074 0.9744 0.5281; 0.2544 0.2750 0.4660; 0.7894 0.4899 0.4224; 0.3340 0.7905 0.3597; 0.8735 0.0030 0.3173; 0.4206 0.3010 0.2517; 0.9556 0.5087 0.2148"}}, "run_times": ["a crystal's r²SCAN+rVV10 relaxation in VASP, with steps from PET-MAD, 2 runs (12 atoms): 255 to 263 s each on 16 vCPUs (AMD EPYC).", "a search of the faces with the learned potential PET-MAD, 2 runs (72 atoms): 349 to 576 s each on 16 vCPUs (AMD EPYC).", "a film's r²SCAN+rVV10 relaxation in VASP, with steps from PET-MAD (72 atoms): 928 s on 16 vCPUs (Intel Xeon).", "relaxations with the learned potential PET-MAD (72 atoms): 31 s on 8 vCPUs (AMD EPYC).", "a film's single points in VASP, in r²SCAN+rVV10, r²SCAN, PBEsol and the LDA, with Bader's charges by critic2 (72 atoms): 1,762 s on 16 vCPUs (AMD EPYC).", "a film's one-shot HSE06 single point in VASP, after one in r²SCAN+rVV10 (72 atoms): 2,133 s on 16 vCPUs (AMD EPYC).", "a crystal's single points in VASP, in r²SCAN+rVV10, r²SCAN, PBEsol and the LDA, with Bader's charges by critic2 (12 atoms): 167 s on 8 vCPUs (AMD EPYC).", "a crystal's one-shot HSE06 single point in VASP, after one in r²SCAN+rVV10, 3 runs (12 atoms): 180 to 282 s each on 8 vCPUs (AMD EPYC).", "a crystal's single points in VASP, in r²SCAN+rVV10, r²SCAN, PBEsol and the LDA, with Bader's charges by critic2, 2 runs (12 atoms): 261 to 322 s each on 16 vCPUs (AMD EPYC)."]}